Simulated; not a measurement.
{"formula": "Li3Mn2TiS6", "space_group": "C2/m", "property": "magnetic ground state among collinear orders", "method": {"name": "r²SCAN", "program": "dft", "known_error": "On metals of V to Ni other than oxides and halides in our tests, it told rightly whether a magnet has a net moment or is an antiferromagnet in 82 of 96, made strong magnets' net moments 14% too large on average, and gave moments to 13 of 22 that have no magnetic order. Its competing phases and elements may have used any of our builds. Put on one zero, their energies agreed within 0.13 meV per atom in nine of ten, but about one magnetic run in fifty ended in another state."}, "notes": ["The moments are spins alone, and a site's is that within a sphere whose radius is about 0.4 of its atom's shortest bond.", "A label such as S2 counts that element's sites, in the structure's order.", "Plain r²SCAN's moments in the antiferromagnetic metals that we tested were about right where the measured ones are large, but 1 to 2 μB too high where those are about 2 μB or less. Plain r²SCAN also gives moments, small or large, to many metals that have no magnetic order.", "Without a U, r²SCAN can turn an insulating sulfide or selenide with moments into a metal, as r²SCAN did GaV₄S₈ in our tests, though most such metals had no gap in HSE06 either."], "caution": "Some of these results are doubtful; see the notes after them.", "structure": {"cell": {"a": 16.05, "b": 3.499, "c": 7.275, "beta": 103.93}, "sites": [["Li", "2a", 0, 0, 0], ["Li", "4i", 0.3313, 0, 0.6657], ["Mn", "4i", 0.3303, 0, 0.1573], ["Ti", "2c", 0, 0, 0.5], ["S", "4i", 0.1588, 0, 0.5982], ["S", "4i", 0.1653, 0, 0.0698], ["S", "4i", 0.4974, 0, 0.7308]], "relaxed_in": "r²SCAN", "starting_structure": "a calculated one, made by putting other elements into a structure from the Materials Project or the Crystallography Open Database and relaxing it with the learned potential PET-OMat"}, "values": {"magnetic_order": "antiferromagnetic", "kind_of_order_is_decided_in_this_method": true, "net_moment_μB_per_formula_unit": 0.0, "site_moments_μB": {"Mn": [3.91, -3.91], "S2": [0.05, -0.05]}, "list_of_orders": [{"order": "the ground state's order (spins opposed in all of the Mn–Mn pairs at 3.50 Å, half at 3.52 Å, 2/3 at 6.38 Å and all at 6.41 Å)", "energy_meV_per_magnetic_atom": -11.8}, {"order": "spins opposed in all of the Mn–Mn pairs at 3.50 Å, half at 3.52 Å, 1/3 at 6.38 Å and all at 6.41 Å", "energy_meV_per_magnetic_atom": -10.1}, {"order": "spins opposed in none of the Mn–Mn pairs at 3.50 Å, all at 3.52 Å, 2/3 at 6.38 Å and none at 6.41 Å", "energy_meV_per_magnetic_atom": -8.9}, {"order": "parallel spins", "energy_meV_per_magnetic_atom": 0}]}, "ground_state": {"method": "r²SCAN", "program": "dft", "energy_above_hull_meV_per_atom": 23}, "notes_on_the_results": {"notes": ["By their coarse meshes of k-points, the list's energies can be several meV off.", "Spins are opposed in half of the Mn–Mn pairs at 3.48 Å and in all at 3.50 Å. The spins form (110) layers 1.2 to 2.3 Å apart, two up and two down.", "This is the lowest state found from 12 collinear starts. The list's distances and energies, per Mn, are from rougher runs with fewer k-points, on the structure relaxed from parallel spins. With the two compared states relaxed and with the full k-points, this state lies 15.4 meV per Mn below parallel spins. The list leaves out further states, from +1.4 up.", "In its magnetic order, a distortion strains the crystal by up to 0.4% and shifts atoms by up to 0.02 Å, which is averaged out in the structure that is given. Before that averaging, Mn has 6 S at 2.40 to 2.69 Å."]}}